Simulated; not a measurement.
{"formula": "K2NaTaTe4", "space_group": "I-42m", "property": "orbital make-up of the electronic states", "method": {"name": "r²SCAN+rVV10, with Löwdin's projections of the states", "program": "our DFT code", "known_error": "In our tests on 61 crystals, our DFT code and VASP agreed within 0.05 eV on a centre and 1 point on a share nine times in ten, but another choice of orbitals often changes a share by 10 to 60% of itself, and typically moves a centre by 0.1 eV, or by 0.3 for an early metal's d and 0.7 for a metal's p."}, "notes": ["Our DFT code projects the states on free atoms' orbitals, made orthogonal by Löwdin's method, and our own script averages over energy, so counts and shares are approximate.", "A shell's centre is the mean energy of the middle 80% of its filled states, over all its element's atoms, and its marks are the means around their 10% and 90% points. Its count includes its share of the bonds, so a formally empty shell has one too.", "Energies are from the valence-band top, and states are counted down to −17 eV. A shell may have gaps between its marks, so its centre is a mean and needn't be a level. Weight in a distant band can pull a mark far out, and the centre too.", "The shares of the highest filled and the lowest empty state are means over any states that are degenerate with them. Those within 0.3 eV can differ, since a flatter band nearby can outweigh that state.", "The rest of the states lies in shells that aren't named, such as most elements' outer s, or in no orbital, as between the atoms. Most metals' empty p shells aren't projected on, so their neighbours' counts and shares take in part of that weight.", "These states are calculated without spin–orbit coupling, which would split Ta 5d and Te 5p.", "The remaining notes are on the crystal's structure and ground state.", "The gap in r²SCAN+rVV10 is typically 20 to 30% too narrow, by our tests.", "With spin–orbit coupling a gap in r²SCAN+rVV10 is usually too narrow, so it needn't be nearer the real one than the gap without."], "values": {"filled_shells": {"K 3p": {"electrons_per_atom": 6.0, "centre_eV": -13.95, "lower_mark_eV": -14.1, "upper_mark_eV": -13.9}, "Ta 5d": {"electrons_per_atom": 3.7, "centre_eV": -2.1, "lower_mark_eV": null, "upper_mark_eV": -1.2}, "Te 5s": {"electrons_per_atom": 1.8, "centre_eV": -10.18, "lower_mark_eV": -10.6, "upper_mark_eV": -8.9}, "Te 5p": {"electrons_per_atom": 4.7, "centre_eV": -1.67, "lower_mark_eV": -2.9, "upper_mark_eV": -0.6}}, "shares_within_0.3_eV_of_the_valence_band_top_percent": {"Te 5p": 96, "Ta 5d": 2, "the rest": 2}, "shares_within_0.3_eV_of_the_conduction_band_bottom_percent": {"Ta 5d": 68, "Te 5p": 16, "Te 5s": 1, "the rest": 15}, "shares_of_the_highest_filled_state_percent": {"Te 5p": 99, "the rest": 1}, "shares_of_the_lowest_empty_state_percent": {"Ta 5d": 75, "Te 5p": 8, "the rest": 17}}, "structure": {"cell": {"a": 8.551, "c": 7.748}, "sites": [["K", "4c", 0, 0.5, 0], ["Na", "2a", 0, 0, 0], ["Ta", "2b", 0, 0, 0.5], ["Te", "8i", 0.1753, 0.1753, 0.3003]], "relaxed_in": "r²SCAN+rVV10", "starting_structure": "a calculated one from the Alexandria database"}, "ground_state": {"method": "r²SCAN+rVV10", "program": "our DFT code", "energy_above_hull_meV_per_atom": 16, "magnetic_order": "none"}, "notes_on_the_results": {"notes": ["Part of Ta 5d lies far down, among the s bands, which pull its lower mark down to −5.6 eV, so that isn't given as a value.", "The highest energy at which K 3p holds most of the states is −13.87 eV, and the next band begins 2.95 eV above that."]}, "run_times": {"this_property": ["Our DFT code, r²SCAN+rVV10 single point with density of states (8 atoms, 5×5×5 k-mesh, 10×10×10 k-mesh for the density of states): 34 s on 16 vCPUs (Intel Xeon)."]}}